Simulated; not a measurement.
{"formula": "Mo2Pd9Zn", "space_group": "P4/mmm", "property": "magnetocrystalline anisotropy and orbital moments", "method": {"name": "r²SCAN with spin–orbit coupling, in the projected form, by second variation, summed by tetrahedra", "program": "dft", "known_error": "On 20 ferromagnetic metals in our tests, given their measured structures and orders, it had the measured easy direction for 16 and the anisotropy constant within a factor of two for 10, but another order can reverse its sign. r²SCAN has no unique form for spins that can tilt. On 60 random magnets with small cells, in the DFT code but with smearing, older PAW data and coarser k-meshes, the spin–orbit part in its multicollinear form, which we trust less, differed from the projected form's by a median of 21%, and had the other sign for 6. In the projected form, second variation came within 10% of self-consistent runs for 56 of the 58 of those that had both."}, "notes": ["The anisotropy is for 0 K, and includes the dipolar energy. We haven't tested the orbital moments against measurements.", "An element's sites are numbered as they come in the structure.", "The remaining notes are on the crystal's structure and ground state.", "r²SCAN can give a metal moments that are too large, or that the real one lacks, and can choose the wrong order."], "caution": "Some of these results are doubtful; see the notes after them.", "values": {"anisotropy_constant_MJ_per_m3": -0.1, "anisotropy_energy_meV_per_magnetic_atom": -0.057, "easy_plane_at_right_angles_to": "c", "direction_is_clear_of_the_k_point_error": true, "orbital_moments_μB": {"spins along c": {"Mo": -0.031, "Pd2": -0.005, "Pd3": -0.006}, "spins along a": {"Mo": -0.033, "Pd2": -0.001, "Pd3": -0.006}}}, "structure": {"cell": {"a": 3.891, "c": 11.761}, "sites": [["Mo", "2g", 0, 0, 0.3262], ["Pd", "1c", 0.5, 0.5, 0], ["Pd", "2e", 0, 0.5, 0.5], ["Pd", "2h", 0.5, 0.5, 0.3348], ["Pd", "4i", 0, 0.5, 0.1689], ["Zn", "1a", 0, 0, 0]], "relaxed_in": "r²SCAN", "starting_structure": "a calculated one from the Alexandria database"}, "ground_state": {"method": "r²SCAN", "program": "dft", "energy_above_hull_meV_per_atom": 60, "magnetic_order": "antiferromagnetic", "kind_of_order_is_decided_in_this_method": false}, "notes_on_the_results": {"notes": ["In the calculated order, spins are parallel out to 6.86 Å, and opposed in all of the Mo–Mo pairs at 7.67 Å and in none at 7.78 Å. The real crystal's pattern can be another.", "Spin–orbit coupling is added to the collinear state by second variation. In r²SCAN the spin moments within atomic spheres are Mo ±1.04, Pd2 ±0.04 μB.", "The spins lie in the plane at right angles to c. Along c they cost 0.057 meV per magnetic atom more, so K = −0.103 MJ/m³, to within about 0.004 from the k-points and how they are summed.", "In meV per magnetic atom, the energy along a less that along c is made of −0.052 from spin–orbit coupling in second variation with smearing, +0.004 from removing the smearing and −0.010 from the dipolar fields between the atoms (without a sample's shape). Half the change in each element's spin–orbit energy is Mo −0.147, Pd +0.090, Zn +0.001. That splits what two elements cause together equally between them, and would add up to the first part if second order were exact.", "Orbital moments are means over a site's atoms, projected on orthogonalised (Löwdin) atomic orbitals, in second variation, and positive where parallel to the atom's spin.", "The elements' parts nearly cancel, so second variation may be far off a self-consistent result.", "The dipolar part is summed over the spin density of the run without spin–orbit coupling. It leaves out each atom's field on itself, taking an atom to be all the points that lie nearest to it. With touching spheres as the atoms, it would be −0.009 meV per magnetic atom, in place of −0.010.", "In its projected form, r²SCAN sees the spin density only along the direction that is being tested, so a tilt of the spins away from that direction has no exchange field.", "The finest k-mesh has 800 points. The directions' energies are summed on it by tetrahedra, which have no smearing but converge more slowly with the k-mesh. The density, the spin and orbital moments and the elements' shares have a Gaussian smearing of 0.1 eV. The PAW data and the cutoff, of 495 eV, are the defaults of the DFT code.", "The remaining notes are on the crystal's structure and ground state.", "The magnetic order is undecided, since the lowest states are too close to rank with confidence."]}, "run_times": {"this_property": ["r²SCAN single point (24 atoms, 100 k-points, spin-polarised): 30 s on 8 vCPUs (Intel Xeon).", "NumPy and SciPy, dipolar sum over the spin density: 12 s on 8 vCPUs (Intel Xeon).", "r²SCAN single point with force-theorem magnetic anisotropy, continued from the converged state, 2 runs (24 atoms, 100 k-points, spin-polarised): 2.5 min and 7.9 min (800-point k-mesh for the non-self-consistent bands) on 8 vCPUs (Intel Xeon).", "Together these used 89 vCPU-minutes."]}}